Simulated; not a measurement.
{"formula": "Cr5NiRh6", "space_group": "Immm", "property": "Bader charges", "method": {"name": "r²SCAN, with Bader's analysis of the density", "program": "our DFT code", "known_error": "In our tests on over 100 crystals, our DFT code's and VASP's mean charges of an element differed by 0.01 e in the median, and by about 0.3 e at most, in perchlorates, where our DFT code's match a calculation with all the electrons."}, "notes": ["Sites are numbered by element in the order of the structure's list, and are given only where an element's atoms differ by 0.05 e or more.", "A Bader charge is not an oxidation state: in a salt it's usually smaller, and in an alloy it also counts how the atoms share the space.", "Our own script averages the atoms' charges, and gives any maximum of the density on a bond between two like atoms of a non-metal or metalloid to those atoms.", "Electrons between the atoms, as in an electride, count as an atom's unless the density has a maximum there.", "The remaining notes are on the crystal's structure and ground state.", "r²SCAN puts the magnetic metals Cr, Fe and Co too low in energy beside many of their compounds, so one that has been made can seem unstable, most of all where that element is among its competing phases.", "r²SCAN can give a metal moments that are too large, or that the real one lacks, and can choose the wrong order.", "r²SCAN's large moments on Cr made several metals' volumes over 5% too large in our tests."], "values": {"mean_charges_e": {"Cr": 0.84, "Ni": -0.01, "Rh": -0.7}, "charges_of_unlike_sites_e": {"Cr1": 0.79, "Cr2": 0.88, "Cr3": 0.82, "Rh1": -0.66, "Rh2": -0.72}, "mean_basin_volumes_Å3": {"Cr": 10.2, "Ni": 11.1, "Rh": 16.2}}, "structure": {"cell": {"a": 3.82, "b": 7.3, "c": 11.444}, "sites": [["Cr", "2a", 0, 0, 0], ["Cr", "4i", 0, 0, 0.3332], ["Cr", "4j", 0.5, 0, 0.1628], ["Ni", "2d", 0.5, 0, 0.5], ["Rh", "4h", 0, 0.2426, 0.5], ["Rh", "8l", 0, 0.2546, 0.1653]], "relaxed_in": "r²SCAN", "starting_structure": "a calculated one from the Alexandria database"}, "ground_state": {"method": "r²SCAN", "program": "our DFT code", "energy_above_hull_meV_per_atom": 15, "magnetic_order": "antiferromagnetic"}, "run_times": {"this_property": ["Our DFT code, r²SCAN single point with Bader charges (24 atoms, 270 k-points, spin-polarised): 46 s on 16 vCPUs (AMD EPYC)."]}}